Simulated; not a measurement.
{"material": "Ir(111) on TiSi-ended Ti₅Si₃(0001) (Mn₅Si₃ structure)", "family": "metal films on ceramics with which they would react", "design": {"metal": "Ir(111)", "substrate": "Ti5Si3(0001):TiSi"}, "interface": "Ir(111) on TiSi-ended Ti₅Si₃(0001) (Mn₅Si₃ structure)", "metal_structure": "fcc", "model": "A clean film on a clean face, at 0 K. It is strained to a common cell with at least six of its atoms to a layer, and never to a smaller one or a multiple of that, even where the two lattices match, so it usually meets the face at many different sites. The work of adhesion is the work to part them, or twice the metal's surface energy if that is less. The contact angle follows from it by the Young–Dupré equation.", "method": "r²SCAN+rVV10 with PAW at 450 eV, in the DFT code. The learned potential PET-MAD searched for the face's reconstruction and the film's placing, and DFT relaxed the lowest that it found, with the ceramic's lower half held and the film's outer layers rigid. There is no dipole correction. The metal's surface energy is for the film's own strain, by r²SCAN+rVV10, with its own PAW datasets and a smooth cutoff centred on 570 eV. The crystal was strained in the plane as the film is, and its planes' spacing was relaxed. A slab of eight such planes, with one cell in the plane and so no room to reconstruct, was relaxed, and counted from that crystal. With no strain that method gives 2.95 J/m², against 2.91 at 450 eV in the DFT code. Each material's crystal, the ceramic's surface energy and an insulator's band edges were calculated once beforehand, and aren't among this design's timed runs. The crystals and edges are from the DFT code, and a surface energy whose method isn't given above is from the DFT code.", "check_against_measurements": {"summary": "This method failed its check. On 45 pairs that would react, changes in the work of adhesion were 1.3 J/m² from those of liquid drops, mostly read at second hand, where 0.45 was allowed and predicting none gives 0.94. Under half of the large changes had the right sign. The drops' works were divided by 0.78, for temperature. A real drop lies on the products of its reaction, while this film lies on the unreacted crystal. The angle was not scored, and the height and any barrier are unchecked.", "properties": {}}, "warnings": ["This face's ending names its highest atoms, or an ionic crystal's highest cation, which needn't make up its whole outer plane."], "caution": "Some of these results are doubtful; see the notes after them.", "work_of_adhesion_J_per_m2": 5.43, "work_to_part_J_per_m2": 5.43, "work_to_part_before_sides_relax_J_per_m2": 6.31, "work_to_part_by_PET_MAD_J_per_m2": 4.7, "given_back_as_sides_relax_J_per_m2": {"film": 0.79, "ceramic": 0.09}, "contact_angle_degrees": 38, "metal_surface_energy_J_per_m2": 3.04, "ceramic_surface_energy_mean_of_both_faces_J_per_m2": 2.35, "first_layer_above_highest_ceramic_atom_angstrom": 1.84, "first_layer_to_nearest_ceramic_atom": {"Ir–Ti": {"least_angstrom": 2.54, "mean_angstrom": 2.57, "film_atoms": 7, "film_atoms_near_the_least": 7, "near_means_within_angstrom": 0.35}, "Ir–Si": {"least_angstrom": 2.41, "mean_angstrom": 2.45, "film_atoms": 7, "film_atoms_near_the_least": 7, "near_means_within_angstrom": 0.35}}, "in_the_top_angstrom_of_a_cell_of_the_bare_face": "3 Si and 3 Ti", "area_angstrom2": 47.8, "film_principal_strains": [0.036, 0.036], "angle_as_laid_between_film_shortest_in_plane_bond_and_face_shortest_repeat_degrees": 19.1, "k_mesh": [4, 4, 1], "crystals": ["Ti₅Si₃ is indexed in P63/mcm, with a = 7.432 Å, c = 5.100 Å, as DFT relaxed it. It started from the Crystallography Open Database's entry 1541130, which PET-MAD relaxed first."], "structure_relaxed_by_PET_MAD": {"cell_angstrom": [[-3.716, -6.436, 0.0], [7.432, 0.0, 0.0], [0.0, 0.0, 28.485]], "elements": ["Ti", "Ti", "Ti", "Si", "Si", "Si", "Ti", "Ti", "Ti", "Ti", "Ti", "Si", "Si", "Si", "Ti", "Ti", "Ti", "Ti", "Ti", "Si", "Si", "Si", "Ti", "Ti", "Ti", "Ti", "Ti", "Si", "Si", "Si", "Ti", "Ti", "Ir", "Ir", "Ir", "Ir", "Ir", "Ir", "Ir", "Ir", "Ir", "Ir", "Ir", "Ir", "Ir", "Ir", "Ir", "Ir", "Ir", "Ir", "Ir", "Ir", "Ir", "Ir", "Ir", "Ir", "Ir", "Ir", "Ir", "Ir"], "positions_angstrom": [[1.839, 0.009, 14.329], [2.793, -4.846, 14.328], [-0.91, -1.592, 14.326], [4.492, 0.041, 14.436], [1.439, -2.568, 14.434], [-2.207, -3.907, 14.435], [3.717, -2.145, 13.385], [0.001, -4.289, 13.183], [5.564, 0.014, 11.916], [0.92, -1.622, 11.915], [-2.772, -4.828, 11.915], [2.926, -0.017, 11.871], [2.266, -3.891, 11.869], [-1.48, -2.527, 11.87], [-0.001, -4.29, 10.589], [3.715, -2.145, 10.616], [1.857, 0.0, 9.332], [2.787, -4.828, 9.332], [-0.929, -1.608, 9.332], [4.517, 0.0, 9.332], [1.457, -2.524, 9.332], [-2.259, -3.912, 9.332], [3.716, -2.145, 8.001], [0.001, -4.291, 8.001], [5.557, 0.0, 6.938], [0.937, -1.623, 6.937], [-2.778, -4.812, 6.937], [-0.793, -6.436, 6.653], [2.255, -3.905, 6.653], [-1.462, -2.532, 6.656], [-0.001, -4.29, 5.5], [3.716, -2.145, 5.5], [6.9, -7.105, 16.396], [7.436, -4.285, 15.783], [4.276, -7.892, 16.398], [9.603, -6.19, 16.4], [6.422, -9.776, 16.396], [12.128, -5.218, 16.398], [8.976, -8.856, 16.393], [5.836, -8.277, 18.665], [6.391, -5.516, 18.598], [3.175, -9.206, 18.597], [8.491, -7.346, 18.664], [9.017, -4.577, 18.598], [11.149, -6.434, 18.641], [7.971, -10.112, 18.664], [4.779, -9.498, 20.771], [5.31, -6.74, 20.771], [5.841, -3.981, 20.771], [7.433, -8.579, 20.771], [7.964, -5.82, 20.771], [10.087, -7.659, 20.771], [10.618, -4.901, 20.771], [6.902, -7.046, 22.985], [7.433, -4.288, 22.985], [4.248, -7.966, 22.985], [9.556, -6.127, 22.985], [6.372, -9.804, 22.985], [12.211, -5.207, 22.985], [9.026, -8.885, 22.985]]}, "structure_relaxed_by_DFT": {"cell_angstrom": [[-3.716, -6.436, 0.0], [7.432, 0.0, 0.0], [0.0, 0.0, 28.485]], "elements": ["Ti", "Ti", "Ti", "Si", "Si", "Si", "Ti", "Ti", "Ti", "Ti", "Ti", "Si", "Si", "Si", "Ti", "Ti", "Ti", "Ti", "Ti", "Si", "Si", "Si", "Ti", "Ti", "Ti", "Ti", "Ti", "Si", "Si", "Si", "Ti", "Ti", "Ir", "Ir", "Ir", "Ir", "Ir", "Ir", "Ir", "Ir", "Ir", "Ir", "Ir", "Ir", "Ir", "Ir", "Ir", "Ir", "Ir", "Ir", "Ir", "Ir", "Ir", "Ir", "Ir", "Ir", "Ir", "Ir", "Ir", "Ir"], "positions_angstrom": [[1.836, 0.006, 14.273], [2.793, -4.85, 14.273], [-0.914, -1.596, 14.273], [4.496, 0.057, 14.419], [1.418, -2.572, 14.419], [-2.199, -3.923, 14.42], [3.716, -2.146, 13.416], [-0.0, -4.291, 13.151], [5.574, 0.015, 11.888], [0.916, -1.617, 11.889], [-2.773, -4.834, 11.888], [2.938, -0.02, 11.86], [2.264, -3.882, 11.86], [-1.485, -2.534, 11.858], [0.0, -4.291, 10.581], [3.716, -2.146, 10.628], [1.857, 0.0, 9.332], [2.787, -4.828, 9.332], [-0.929, -1.608, 9.332], [4.517, 0.0, 9.332], [1.457, -2.524, 9.332], [-2.259, -3.912, 9.332], [3.716, -2.145, 8.001], [0.001, -4.291, 8.001], [5.557, 0.0, 6.938], [0.937, -1.623, 6.937], [-2.778, -4.812, 6.937], [-0.793, -6.436, 6.653], [2.255, -3.905, 6.653], [-1.462, -2.532, 6.656], [-0.001, -4.29, 5.5], [3.716, -2.145, 5.5], [6.904, -7.119, 16.34], [7.433, -4.291, 15.695], [4.296, -7.863, 16.369], [9.623, -6.228, 16.369], [6.43, -9.771, 16.34], [12.093, -5.222, 16.369], [8.965, -8.858, 16.342], [5.843, -8.278, 18.587], [6.392, -5.519, 18.541], [3.176, -9.214, 18.541], [8.49, -7.361, 18.588], [9.016, -4.581, 18.54], [11.15, -6.437, 18.58], [7.963, -10.112, 18.589], [4.777, -9.502, 20.69], [5.308, -6.744, 20.69], [5.839, -3.985, 20.69], [7.432, -8.583, 20.69], [7.962, -5.824, 20.69], [10.086, -7.663, 20.69], [10.616, -4.905, 20.69], [6.901, -7.05, 22.903], [7.432, -4.292, 22.903], [4.246, -7.97, 22.903], [9.555, -6.131, 22.903], [6.37, -9.808, 22.903], [12.209, -5.211, 22.903], [9.024, -8.889, 22.903]]}, "notes_on_the_results": {"warnings": ["The ceramic itself would cleave for less than the work of adhesion, at 4.70 J/m².", "To fit the cell, the film's area is enlarged by over 5%. The metal's surface energy is that strained film's. The comparison with measurements used unstrained ones, so it doesn't test this one.", "The work to part, the contact angle and any cap on the work of adhesion are the strained film's too. A thick film or a drop would shed the strain, and its values would need a less strained cell.", "By PET-MAD's energies of known phases, these two would react, by 0.52 eV an atom. This is their contact before any new phase has grown."]}, "run_times": ["search of a film's placings with PET-MAD (60 atoms): 55 s on 16 vCPUs (Intel Xeon).", "r²SCAN+rVV10 relaxation of a slab, 5 runs (28 to 60 atoms): 69 to 361 s each on 16 vCPUs (AMD EPYC, Intel Xeon).", "r²SCAN+rVV10 relaxation of a metal's crystal and slab, 2 runs (8 atoms): 57 to 61 s each on 16 vCPUs (Intel Xeon)."]}